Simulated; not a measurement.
{"formula": "BaCrO4", "space_group": "Pnma", "property": "the elastic constants, and the bulk, shear and Young's moduli", "method": {"name": "small strains, starting from the crystal as relaxed in PBEsol", "program": "our DFT code", "run_in": "PBEsol", "as_run": ["Our DFT code strained the relaxed crystal, in PBEsol."], "in_general": "The cell is strained slightly along each independent direction, its atoms are relaxed, and the elastic constants are read from the stresses, in the ground state's own method and magnetic order. The moduli are Hill's means for a dense polycrystal at 0 K. They say how a perfect crystal gives at first, and nothing of when it yields or breaks. Our DFT code, VASP or ABINIT gives the forces and stresses, and our own scripts fit the constants to them. Outside our DFT code they also relax the atoms, and they correct VASP's stress for its cutoff."}, "notes": ["Our DFT code strained the relaxed crystal, in PBEsol."], "caution": "Some of these results are doubtful; see the notes after them.", "structure": {"cell": {"a": 9.024, "b": 5.481, "c": 7.275}, "sites": [["Ba", "4c", 0.1838, 0.25, 0.1547], ["Cr", "4c", 0.0568, 0.25, 0.6947], ["O", "4c", 0.1804, 0.25, 0.5304], ["O", "4c", 0.3869, 0.25, 0.8825], ["O", "8d", 0.0817, 0.0064, 0.824]], "relaxed_in": "PBEsol", "starting_structure": "a calculated one from the Materials Project"}, "values": {"bulk_modulus_in_GPa": null, "shear_modulus_in_GPa": null, "Young's_modulus_in_GPa": null}, "notes_on_the_results": {"notes": ["Stiffness: no reliable result. Two cells with opposite strains lie on average 0.08 meV per atom lower than they would if their stress were linear in the strain, so the stresses give no reliable elastic constants. That happens where the atoms are about to shift off their places, and any strain of that kind tips them.", "A linear fit to the stresses all the same gives, in GPa, C₁₁ = 91.9, C₁₂ = 45.2, C₁₃ = 42.7, C₂₂ = 70.0, C₂₃ = 26.5, C₃₃ = 109, C₄₄ = −5.0, C₅₅ = 28.7, C₆₆ = 13.6 (atoms relaxed under strains of about 1%, x along a and y in the plane of a and b). By those the crystal would be mechanically unstable. These numbers may be far off, and don't count as results."]}, "run_times": {"this_calculation": ["Our DFT code, PBEsol relaxation in a fixed cell for the elastic constants, 7 runs (24 atoms, 48 k-points): from 3 s (1 step) to 98 s (19 steps) on 16 vCPUs (AMD EPYC), summing to 4.6 min."]}}